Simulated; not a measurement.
{"series": "O in place of N, in a stack of orthorhombic Hf₀.₅Zr₀.₅O₂ between TiN(111) electrodes with 5.6 more O per nm², by its depth", "what_changes": "its depth", "about": "These values are gathered from the members' own records, and the series may have further members that aren't given here. A pair of members is compared in the methods that have both. The methods disagree on it if two put it in opposite orders, each by more than any stated margin, and it's otherwise too close to tell if one is within that margin. Signs are counted likewise. A percentage is null where the mean size is within the margin. Agreement between methods doesn't show that they're right.", "quantities": [{"quantity": "the formation energy at the electrode's Fermi level, with atoms from their elements, in eV", "methods_and_checks": ["Plane-wave PAW DFT, with waves that fade out about a cutoff of 510 eV and end at 561, a shifted 2×2×1 k-mesh and 0.2 eV of Gaussian smearing, extrapolated to none. The meta-GGA r²SCAN relaxed all the atoms, and so did the screened hybrid HSE06 for a defect that was put over 3.5 Å into the oxide. The other values, with the meta-GGA LAK's and the GGA PBEsol's, are single points on r²SCAN's structures. Each functional's last run had a search for lower electronic states, and a free spin unless a note says otherwise. A hybrid gives the oxide the widest gap of these, and is the least suited to the metal. Against 10 measured barriers for electrons, in stacks with stoichiometric interfaces, HSE06 was 1.34 eV off on average (42% of their size), mostly too low. That failed our check, as it did no better between like cases than predicting no change. Against 8 measured barriers for electrons, in stacks with oxidised interfaces, HSE06 was 0.80 eV off on average (25% of their size), mostly too low. That failed our check, as it did no better between like cases than predicting no change. A defect's shift of the barrier had the measured sign in 9 of 9 cases in HSE06, as a median over sites, though 7 of those medians were under 0.1 eV. No formation energy or size of a shift was checked. The cell is neutral, so any charge on the defect comes from the electrodes, whose Fermi level sets it. Every value is for this cell's 6.3 × 10¹³ defects per cm², with no correction to a lone defect. Inside the oxide that density favours smaller charges, lowers a positive defect's levels and raises a negative one's. No value has vibrations or temperature. The oxide's first layer at interface 1 is polarised the other way, which makes a head-to-head wall about 5 Å in, with an extra O atom. The Zr atoms at the head-to-head wall can trap electrons, which then count in the charge state of a defect beside them."], "members": [{"member": "3.5 Å inside the electrode from interface 1, where N74 had six Ti", "note": "In LAK, r²SCAN and PBEsol the oxide's inner atoms hold a little charge at the Fermi level, in the tails of the electrode's states or in states of their own. The clean oxide has filled states of its own in its gap, 1.1 eV under the Fermi level in r²SCAN. With a free spin HSE06 makes a false magnet of this electrode (0.19 μB on its average atom), so its values here have no spin.", "HSE06": -1.79, "LAK": -1.92, "r²SCAN": -1.89, "PBEsol": -1.78}, {"member": "1.1 Å inside the electrode from interface 1, where N102 had six Ti", "note": "In LAK, r²SCAN and PBEsol the oxide's inner atoms hold a little charge at the Fermi level, in the tails of the electrode's states or in states of their own. The clean oxide has filled states of its own in its gap, 1.1 eV under the Fermi level in r²SCAN. With a free spin HSE06 makes a false magnet of this electrode (0.19 μB on its average atom), so its values here have no spin.", "HSE06": -1.19, "LAK": -1.29, "r²SCAN": -1.26, "PBEsol": -1.18}], "agreement": {"margin": 0.05, "all methods": {"on_each_member's_sign": {"agree": 2, "disagree": 0}, "on_each_pair's_order": {"agree": 1, "disagree": 0}}, "LAK against HSE06": {"on_each_member's_sign": {"agree": 2, "disagree": 0}, "on_each_pair's_order": {"agree": 1, "disagree": 0}, "mean_difference": -0.115, "mean_absolute_difference_as_percent_of_the_mean_size": 7.7, "mean_absolute_difference_in_changes_between_members_as_percent_of_their_mean_size": 5.0}, "r²SCAN against HSE06": {"on_each_member's_sign": {"agree": 2, "disagree": 0}, "on_each_pair's_order": {"agree": 1, "disagree": 0}, "mean_difference": -0.085, "mean_absolute_difference_as_percent_of_the_mean_size": 5.7, "mean_absolute_difference_in_changes_between_members_as_percent_of_their_mean_size": 5.0}, "PBEsol against HSE06": {"on_each_member's_sign": {"agree": 2, "disagree": 0}, "on_each_pair's_order": {"agree": 1, "disagree": 0}, "mean_difference": 0.01, "mean_absolute_difference_as_percent_of_the_mean_size": 0.7, "mean_absolute_difference_in_changes_between_members_as_percent_of_their_mean_size": 0.0}}}, {"quantity": "the shift of the electron barrier at the nearer interface, in eV", "methods_and_checks": ["Plane-wave PAW DFT, with waves that fade out about a cutoff of 510 eV and end at 561, a shifted 2×2×1 k-mesh and 0.2 eV of Gaussian smearing, extrapolated to none. The meta-GGA r²SCAN relaxed all the atoms, and so did the screened hybrid HSE06 for a defect that was put over 3.5 Å into the oxide. The other values, with the meta-GGA LAK's and the GGA PBEsol's, are single points on r²SCAN's structures. Each functional's last run had a search for lower electronic states, and a free spin unless a note says otherwise. A hybrid gives the oxide the widest gap of these, and is the least suited to the metal. Against 10 measured barriers for electrons, in stacks with stoichiometric interfaces, HSE06 was 1.34 eV off on average (42% of their size), mostly too low. That failed our check, as it did no better between like cases than predicting no change. Against 8 measured barriers for electrons, in stacks with oxidised interfaces, HSE06 was 0.80 eV off on average (25% of their size), mostly too low. That failed our check, as it did no better between like cases than predicting no change. A defect's shift of the barrier had the measured sign in 9 of 9 cases in HSE06, as a median over sites, though 7 of those medians were under 0.1 eV. No formation energy or size of a shift was checked. The cell is neutral, so any charge on the defect comes from the electrodes, whose Fermi level sets it. Every value is for this cell's 6.3 × 10¹³ defects per cm², with no correction to a lone defect. Inside the oxide that density favours smaller charges, lowers a positive defect's levels and raises a negative one's. No value has vibrations or temperature. The oxide's first layer at interface 1 is polarised the other way, which makes a head-to-head wall about 5 Å in, with an extra O atom. The Zr atoms at the head-to-head wall can trap electrons, which then count in the charge state of a defect beside them."], "members": [{"member": "3.5 Å inside the electrode from interface 1, where N74 had six Ti", "note": "In LAK, r²SCAN and PBEsol the oxide's inner atoms hold a little charge at the Fermi level, in the tails of the electrode's states or in states of their own. The clean oxide has filled states of its own in its gap, 1.1 eV under the Fermi level in r²SCAN. With a free spin HSE06 makes a false magnet of this electrode (0.19 μB on its average atom), so its values here have no spin.", "HSE06": -0.02, "LAK": -0.01, "r²SCAN": -0.01, "PBEsol": -0.01}, {"member": "1.1 Å inside the electrode from interface 1, where N102 had six Ti", "note": "In LAK, r²SCAN and PBEsol the oxide's inner atoms hold a little charge at the Fermi level, in the tails of the electrode's states or in states of their own. The clean oxide has filled states of its own in its gap, 1.1 eV under the Fermi level in r²SCAN. With a free spin HSE06 makes a false magnet of this electrode (0.19 μB on its average atom), so its values here have no spin.", "HSE06": -0.01, "LAK": 0.0, "r²SCAN": 0.0, "PBEsol": 0.0}], "agreement": {"margin": 0.02, "all methods": {"on_each_member's_sign": {"agree": 0, "disagree": 0, "too_close_to_tell": 2}, "on_each_pair's_order": {"agree": 0, "disagree": 0, "too_close_to_tell": 1}}, "LAK against HSE06": {"on_each_member's_sign": {"agree": 0, "disagree": 0, "too_close_to_tell": 2}, "on_each_pair's_order": {"agree": 0, "disagree": 0, "too_close_to_tell": 1}, "mean_difference": 0.01, "mean_absolute_difference_as_percent_of_the_mean_size": null, "mean_absolute_difference_in_changes_between_members_as_percent_of_their_mean_size": null}, "r²SCAN against HSE06": {"on_each_member's_sign": {"agree": 0, "disagree": 0, "too_close_to_tell": 2}, "on_each_pair's_order": {"agree": 0, "disagree": 0, "too_close_to_tell": 1}, "mean_difference": 0.01, "mean_absolute_difference_as_percent_of_the_mean_size": null, "mean_absolute_difference_in_changes_between_members_as_percent_of_their_mean_size": null}, "PBEsol against HSE06": {"on_each_member's_sign": {"agree": 0, "disagree": 0, "too_close_to_tell": 2}, "on_each_pair's_order": {"agree": 0, "disagree": 0, "too_close_to_tell": 1}, "mean_difference": 0.01, "mean_absolute_difference_as_percent_of_the_mean_size": null, "mean_absolute_difference_in_changes_between_members_as_percent_of_their_mean_size": null}}}]}